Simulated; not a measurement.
{"material": "Ta on GaP(001)", "family": "semiconductors under one contact", "design": {"semiconductor": "GaP", "face": "(001)", "contact": "Ta"}, "name": "Ta on GaP(001)", "semiconductor": "GaP", "semiconductor_face": "(001)", "contact": "Ta", "contact_structure": "bcc", "contact_space_group": "Im-3m", "spin": "none, so any magnetic order is left out", "terminating_element": null, "segregated_element": null, "method": "Periodic cells of alternating semiconductor and contact, each with two interfaces and its own orientation of the contact, which takes the strain. The learned potential PET-MAD chose each cell's endings and arrangement. Our DFT code then relaxed all but the semiconductor's middle in r²SCAN (PAW, 480 eV). A barrier joins r²SCAN's Fermi level to the bulk's HSE06 band edges through the electrostatic potential in that middle, with spin–orbit coupling in the valence edge. It and the interface energy are means of the cell's two interfaces. The interface energy is against the bulk semiconductor and the strained contact, whose strain energy is the learned potential's, at the chemical potentials given, and against the pure element for any added atoms. A relaxation has settled once its forces are under 0.12 eV/Å and the next step promises under 0.03 eV, or once they are under 0.35 eV/Å and two steps have gained under 0.03 eV.", "check_against_measurements": {"summary": "The calculated electron barriers were compared with 84 published values, for cleanly laid metals and a few silicides on 16 semiconductors, and their difference between two semiconductors under one contact was 0.42 eV off (root mean square), or 0.38 eV without two partly finished cases. Diamond, SiC, GaN and ZnO were then set aside, as their barriers had been 0.6 to 1.2 eV off in separate checks of changing the contact, and on the other eleven it was 0.30 eV off, against 0.58 eV for predicting none, with barriers that were 0.16 eV too low on average, and nearly 0.4 eV on ZnS, ZnTe and CdTe. The difference between two contacts on one III–V crystal was worse than predicting none, and so was that between two nitrides or other such compounds on Si or Ge. On Ge, counting a later comparison, six of the seven contacts that were calculated under 0.35 eV measure 0.49 to 0.60. The ordered alloys, InAs, GaSb, AlSb, AlP, BP, BAs, BeTe, CdSe, the polar faces of CdS, compound contacts on any of these but Si and Ge, hole barriers, interface energies and the effect of changing the face are unchecked.", "properties": {"electron barrier": {"bar": "missed, with an error in a change of 0.42 eV, against a bar of 0.40 and 1.50 for predicting no change, once two partly finished cases are counted", "least_change_taken_as_resolved": "0.45 eV"}}, "failed": {"a barrier's change between two contacts on one III–V crystal": "an error in a change of 0.22 eV, against a bar of 0.40 and 0.17 for predicting no change", "a barrier's change between two nitrides or other such compounds on Si or Ge": "an error in a change of 0.36 eV, against a bar of 0.40 and 0.26 for predicting no change"}}, "notes": ["a negative interface energy may mean that the two crystals gain by reacting, or may come from a free chemical potential's being put in the middle of its range. The barrier is that of the arrangements found, and another search could give a different one", "every interface is clean and at 0 K; the search lets the outer 3 to 4 Å of each crystal mix, which for a reactive metal can take up most or all of the contact, as that may be only 11 Å thick", "the search is short and can miss the lowest arrangement, and the barriers have no image lowering or band bending", "the k-mesh is shifted to leave out the zone's centre, so states at a band's very edge aren't sampled; a negative barrier means that the Fermi level lies in the band, and its size is rough", "VASP supplied the band edges' small steps from the k-mesh to the true extrema, and the spin–orbit shift"], "caution": "Some of these results are doubtful; see the notes after them.", "electron_barrier_eV": 1.29, "hole_barrier_eV": 0.94, "hse06_band_gap_eV": 2.23, "interface_energy_J_per_m2": -0.67, "values_are": "means over the cells", "cells_without_a_result": 0, "barrier_standard_error_eV": 0.14, "barrier_standard_error_is": "from the 0.14 eV by which such a contact's cells usually scatter", "chemical_potentials_against_the_elements_eV": {"Ga": -0.53, "P": -0.53, "Ta": 0.0}, "cells": [{"contact_face": "(100)", "contact_strains_percent": [4.3, 4.3], "area_angstrom2": 59.4, "formula": "Ga32P38Ta45", "electron_barrier_eV": 1.29, "hole_barrier_eV": 0.94, "interface_energy_J_per_m2": -0.67, "k_mesh": [4, 4, 1], "largest_force_eV_per_angstrom": 0.075, "relaxation_settled": true, "thickest_mixed_layer_angstrom": 0.0, "contact_atoms": 45, "contact_atoms_over_3.6_angstrom_from_the_semiconductors": 25, "structure_from_the_learned_potential": {"lattice_angstrom": [[7.707, 0.0, 0.0], [0.0, 7.707, 0.0], [0.007, 0.011, 37.392]], "species": ["Ta", "Ta", "Ta", "Ta", "Ta", "Ta", "Ta", "Ta", "Ta", "Ta", "Ta", "Ta", "Ta", "Ta", "Ta", "P", "P", "P", "P", "P", "Ga", "Ga", "Ga", "Ga", "P", "P", "P", "P", "Ga", "Ga", "Ga", "Ga", "P", "P", "P", "P", "Ga", "Ga", "Ga", "Ga", "P", "P", "P", "P", "Ga", "Ga", "Ga", "Ga", "P", "P", "P", "P", "Ga", "Ga", "Ga", "Ga", "P", "P", "P", "P", "Ga", "Ga", "Ga", "Ga", "P", "P", "P", "P", "Ga", "Ga", "Ga", "Ga", "P", "P", "P", "P", "Ga", "Ga", "Ga", "Ga", "P", "P", "P", "P", "P", "Ta", "Ta", "Ta", "Ta", "Ta", "Ta", "Ta", "Ta", "Ta", "Ta", "Ta", "Ta", "Ta", "Ta", "Ta", "Ta", "Ta", "Ta", "Ta", "Ta", "Ta", "Ta", "Ta", "Ta", "Ta", "Ta", "Ta", "Ta", "Ta", "Ta"], "cartesian_positions_angstrom": [[0.767, 0.36, -14.854], [6.949, 3.449, -14.854], [3.857, 1.903, -14.863], [5.409, 6.533, -14.858], [2.307, 4.983, -14.858], [4.627, 4.201, -13.37], [3.091, 7.312, -13.366], [1.561, 2.649, -13.338], [6.158, 1.156, -13.336], [0.006, 5.757, -13.296], [6.936, 3.459, -11.647], [0.783, 0.351, -11.647], [2.329, 4.98, -11.616], [5.396, 6.536, -11.606], [3.861, 1.906, -11.487], [4.619, 4.244, -10.82], [3.101, 7.272, -10.814], [1.478, 2.686, -10.762], [6.238, 1.125, -10.759], [0.007, 5.755, -10.634], [5.733, 5.862, -8.951], [1.968, 5.702, -8.959], [5.189, 1.913, -8.722], [2.53, 1.934, -8.722], [1.908, 7.663, -7.574], [5.799, 3.897, -7.574], [1.975, 3.852, -7.455], [5.738, 0.0, -7.447], [3.898, 3.884, -6.114], [3.811, -0.029, -6.113], [0.005, 3.84, -6.145], [-0.002, 0.014, -6.142], [3.854, 5.781, -4.769], [3.854, 1.927, -4.769], [0.0, 5.781, -4.769], [0.0, 1.927, -4.769], [5.781, 1.927, -3.406], [5.781, 5.781, -3.406], [1.927, 1.927, -3.406], [1.927, 5.781, -3.406], [5.781, 3.854, -2.044], [5.781, 0.0, -2.044], [1.927, 3.854, -2.044], [1.927, 0.0, -2.044], [0.0, 0.0, -0.681], [0.0, 3.854, -0.681], [3.854, 0.0, -0.681], [3.854, 3.854, -0.681], [0.0, 1.927, 0.681], [0.0, 5.781, 0.681], [3.854, 1.927, 0.681], [3.854, 5.781, 0.681], [1.927, 5.781, 2.044], [1.927, 1.927, 2.044], [5.781, 5.781, 2.044], [5.781, 1.927, 2.044], [1.927, 0.0, 3.406], [1.927, 3.854, 3.406], [5.781, 0.0, 3.406], [5.781, 3.854, 3.406], [3.854, 3.854, 4.769], [3.854, 0.0, 4.769], [7.708, 3.854, 4.769], [7.708, 0.0, 4.769], [3.852, 5.78, 6.14], [3.854, 1.926, 6.145], [7.707, 5.78, 6.164], [7.705, 1.926, 6.093], [1.883, 1.97, 7.467], [5.823, 1.885, 7.472], [5.759, 5.777, 7.52], [1.947, 5.787, 7.522], [1.925, 0.052, 8.816], [5.778, 3.806, 8.819], [1.88, 3.864, 8.936], [5.824, 7.695, 8.937], [3.86, 3.249, 10.089], [3.841, 0.603, 10.09], [0.077, 0.043, 10.325], [7.626, 3.806, 10.323], [0.002, 5.775, 12.0], [4.637, 4.3, 12.124], [3.075, 7.249, 12.127], [1.517, 2.678, 12.185], [6.194, 1.162, 12.185], [3.858, 1.921, 12.85], [6.933, 3.455, 12.977], [0.78, 0.387, 12.978], [2.303, 4.997, 13.011], [5.411, 6.551, 13.013], [0.005, 5.772, 14.664], [3.111, 7.33, 14.704], [4.605, 4.217, 14.704], [6.157, 1.151, 14.737], [1.56, 2.688, 14.737], [5.403, 6.536, 16.22], [3.858, 1.919, 16.229], [6.937, 3.47, 16.223], [0.781, 0.368, 16.223], [2.315, 5.01, 16.22], [4.633, 4.232, 17.817], [1.546, 2.689, 17.816], [6.175, 1.148, 17.816], [3.089, 7.313, 17.817], [7.714, 5.772, 17.816], [5.405, 6.544, 19.376], [2.32, 5.001, 19.376], [6.945, 3.461, 19.383], [3.863, 1.918, 19.38], [0.78, 0.376, 19.382], [6.178, 1.144, 20.943], [3.094, 7.31, 20.944], [7.718, 5.77, 20.943], [4.635, 4.231, 20.944], [1.551, 2.688, 20.942]]}, "structure_relaxed_in_r2scan": {"lattice_angstrom": [[7.707, 0.0, 0.0], [0.0, 7.707, 0.0], [-0.003, 0.004, 37.296]], "species": ["Ta", "Ta", "Ta", "Ta", "Ta", "Ta", "Ta", "Ta", "Ta", "Ta", "Ta", "Ta", "Ta", "Ta", "Ta", "P", "P", "P", "P", "P", "Ga", "Ga", "Ga", "Ga", "P", "P", "P", "P", "Ga", "Ga", "Ga", "Ga", "P", "P", "P", "P", "Ga", "Ga", "Ga", "Ga", "P", "P", "P", "P", "Ga", "Ga", "Ga", "Ga", "P", "P", "P", "P", "Ga", "Ga", "Ga", "Ga", "P", "P", "P", "P", "Ga", "Ga", "Ga", "Ga", "P", "P", "P", "P", "Ga", "Ga", "Ga", "Ga", "P", "P", "P", "P", "Ga", "Ga", "Ga", "Ga", "P", "P", "P", "P", "P", "Ta", "Ta", "Ta", "Ta", "Ta", "Ta", "Ta", "Ta", "Ta", "Ta", "Ta", "Ta", "Ta", "Ta", "Ta", "Ta", "Ta", "Ta", "Ta", "Ta", "Ta", "Ta", "Ta", "Ta", "Ta", "Ta", "Ta", "Ta", "Ta", "Ta"], "cartesian_positions_angstrom": [[0.77, 0.375, -14.893], [6.953, 3.456, -14.893], [3.862, 1.915, -14.894], [5.417, 6.549, -14.89], [2.307, 4.99, -14.89], [4.638, 4.218, -13.404], [3.085, 7.32, -13.403], [1.558, 2.667, -13.368], [6.164, 1.164, -13.367], [0.008, 5.769, -13.324], [6.932, 3.473, -11.687], [0.789, 0.361, -11.686], [2.334, 4.991, -11.652], [5.388, 6.549, -11.65], [3.861, 1.916, -11.62], [4.62, 4.243, -10.814], [3.101, 7.298, -10.812], [1.509, 2.699, -10.766], [6.212, 1.134, -10.765], [0.007, 5.77, -10.649], [5.724, 5.944, -8.976], [1.99, 5.613, -8.978], [5.166, 1.928, -8.737], [2.549, 1.92, -8.734], [1.914, 7.628, -7.601], [5.797, 3.93, -7.602], [1.966, 3.817, -7.431], [5.746, 0.034, -7.43], [3.91, 3.887, -6.122], [3.802, -0.034, -6.122], [-0.018, 3.839, -6.149], [0.022, 0.014, -6.148], [3.854, 5.781, -4.769], [3.854, 1.927, -4.769], [0.0, 5.781, -4.769], [0.0, 1.927, -4.769], [5.781, 1.927, -3.406], [5.781, 5.781, -3.406], [1.927, 1.927, -3.406], [1.927, 5.781, -3.406], [5.781, 3.854, -2.044], [5.781, 0.0, -2.044], [1.927, 3.854, -2.044], [1.927, 0.0, -2.044], [0.0, 0.0, -0.681], [0.0, 3.854, -0.681], [3.854, 0.0, -0.681], [3.854, 3.854, -0.681], [0.0, 1.927, 0.681], [0.0, 5.781, 0.681], [3.854, 1.927, 0.681], [3.854, 5.781, 0.681], [1.927, 5.781, 2.044], [1.927, 1.927, 2.044], [5.781, 5.781, 2.044], [5.781, 1.927, 2.044], [1.927, 0.0, 3.406], [1.927, 3.854, 3.406], [5.781, 0.0, 3.406], [5.781, 3.854, 3.406], [3.854, 3.854, 4.769], [3.854, 0.0, 4.769], [7.708, 3.854, 4.769], [7.708, 0.0, 4.769], [3.854, 5.78, 6.137], [3.854, 1.927, 6.154], [7.708, 5.78, 6.162], [7.708, 1.927, 6.096], [1.88, 1.979, 7.483], [5.828, 1.872, 7.483], [5.761, 5.799, 7.526], [1.947, 5.759, 7.526], [1.958, 0.039, 8.801], [5.75, 3.812, 8.801], [1.847, 3.863, 8.972], [5.861, 7.695, 8.971], [3.852, 3.23, 10.105], [3.857, 0.618, 10.104], [0.165, 0.055, 10.352], [7.544, 3.791, 10.351], [0.003, 5.775, 12.024], [4.639, 4.271, 12.138], [3.076, 7.277, 12.137], [1.531, 2.681, 12.188], [6.183, 1.161, 12.188], [3.857, 1.921, 12.994], [6.931, 3.447, 13.025], [0.783, 0.394, 13.026], [2.302, 4.992, 13.06], [5.413, 6.556, 13.061], [0.004, 5.774, 14.699], [3.106, 7.325, 14.742], [4.61, 4.223, 14.742], [6.161, 1.144, 14.778], [1.555, 2.696, 14.779], [5.398, 6.536, 16.266], [3.858, 1.92, 16.266], [6.933, 3.474, 16.264], [0.784, 0.365, 16.264], [2.318, 5.012, 16.266], [4.631, 4.23, 17.824], [1.538, 2.692, 17.818], [6.18, 1.147, 17.818], [3.087, 7.316, 17.824], [7.713, 5.773, 17.806], [5.399, 6.54, 19.318], [2.319, 5.007, 19.318], [6.946, 3.46, 19.349], [3.859, 1.92, 19.334], [0.772, 0.379, 19.349], [6.169, 1.148, 20.844], [3.086, 7.306, 20.85], [7.713, 5.773, 20.862], [4.631, 4.241, 20.85], [1.548, 2.692, 20.844]]}}], "notes_on_the_results": {"notes": ["in cell 1 the two interfaces together are rich in the semiconductor's anions, as the search could choose among a face's endings and add atoms; a real contact with fewer to draw on could have another barrier", "the chemical potentials given are in the middle of the range that the two crystals allow; the search could add or remove atoms at those, as if from a reservoir, and the interface energy includes what that gained; had the two crystals been their only source, with pure elements left over, the same cells would give about −0.2 J/m², or less if those elements reacted in turn"]}, "run_times": ["structure search with the learned potential PET-MAD, 6 runs (87 to 166 atoms): 255 to 577 s each on 16 vCPUs (AMD EPYC, Intel Xeon).", "r²SCAN relaxation in our DFT code (115 atoms): 101 s on 16 vCPUs (AMD EPYC).", "r²SCAN single point in our DFT code (115 atoms): 719 s on 16 vCPUs (Intel Xeon)."]}